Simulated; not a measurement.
{"formula": "YGaI", "space_group": "P-3m1", "property": "Seebeck coefficient against doping and temperature", "of": {"carriers": "electrons"}, "method": {"name": "Boltzmann equation at a constant relaxation time, on HSE06's bands with spin–orbit coupling, as our own script fitted them to its levels and r²SCAN's", "program": "The DFT code and BoltzTraP2 26.3.1", "known_error": "In our tests on five undoped semimetals at 300 K, it had the wrong sign in two, and missed the measured coefficients by 8 to 79 μV/K, while it gave another, Fe₂VAl, a false gap of about 1 eV. In later tests with the DFT code on ScAs and WSi₂, whose bands overlap by over 1 eV, it had the right signs, and missed their small coefficients by up to 7 μV/K. Our only test on a doped crystal whose bands overlap by over 0.1 eV in r²SCAN was Cu₃SbSe₄, which is really a semiconductor, and there it missed measured coefficients by up to 370 μV/K. Our checks add no k-points between the lines that a note describes, so a value can occasionally be off by several times what they show, above all where many bands cross near an edge, as in a supercell."}, "notes": ["Each mass is that of one parabolic band with as many electrons and the same conductivity or Seebeck coefficient. Those are of the electrons alone, and count the undoped crystal's own among them.", "While one sign of carrier conducts, the coefficient depends on how the relaxation time changes with energy, and not on its length. The second set of values has scattering in proportion to the density of states, which in doped crystals missed measurements by more, nearly always falling short, and sometimes had the wrong sign. Among undoped semimetals it had the measured sign in CoSi, NbP, NbAs, TaAs and ScAs, but on r²SCAN's bands not in Fe₂VAl.", "Doping only moves the Fermi level in the static crystal's bands, which is crude at 10²¹ per cm³. Phonon drag and polarons are left out, and whether the crystal can be so doped or so heated isn't calculated."], "caution": "Some of these results are doubtful; see the notes after them.", "values": {"net_doping_per_cm3": [1e+18, 1e+19, 1e+20, 1e+21], "seebeck_coefficient_microvolt_per_K": {"300 K": [-62, -62, -60, -27], "600 K": [-78, -79, -81, -51], "900 K": [-86, -86, -89, -69]}, "seebeck_coefficient_with_scattering_by_density_of_states_microvolt_per_K": {"300 K": [-41, -42, -51, -29], "600 K": [-64, -64, -70, -50], "900 K": [-80, -80, -83, -65]}, "seebeck_coefficient_by_axis_microvolt_per_K": {"a": {"300 K": [-78, -78, -72, -27], "600 K": [-96, -96, -96, -52], "900 K": [-99, -99, -101, -72]}, "c": {"300 K": [43, 43, 49, null], "600 K": [55, 56, 66, null], "900 K": [51, 52, 62, 145]}}, "conductivity_over_relaxation_time_1e18_per_ohm_m_s": {"300 K": [21, 21, 24, 62], "600 K": [24, 24, 27, 63], "900 K": [29, 29, 31, 63]}, "conductivity_over_relaxation_time_by_axis_1e18_per_ohm_m_s": {"a": {"300 K": [27, 27, 33, 93], "600 K": [32, 32, 37, 93], "900 K": [39, 39, 43, 93]}, "c": {"300 K": [8.5, 8.4, 7.5, null], "600 K": [8.2, 8.2, 7.5, null], "900 K": [7.4, 7.4, 6.9, 2.5]}}, "undoped_seebeck_coefficient_microvolt_per_K": {"300 K": -62, "600 K": -78, "900 K": -86}, "undoped_seebeck_coefficient_with_scattering_by_density_of_states_microvolt_per_K": {"300 K": -41, "600 K": -64, "900 K": -80}, "undoped_seebeck_coefficient_by_axis_microvolt_per_K": {"a": {"300 K": -78, "600 K": -96, "900 K": -99}, "c": {"300 K": 43, "600 K": 55, "900 K": 51}}, "undoped_conductivity_over_relaxation_time_1e18_per_ohm_m_s": {"300 K": 21, "600 K": 24, "900 K": 28}, "undoped_conductivity_over_relaxation_time_by_axis_1e18_per_ohm_m_s": {"a": {"300 K": 27, "600 K": 32, "900 K": 39}, "c": {"300 K": 8.5, "600 K": 8.2, "900 K": 7.4}}, "undoped_carriers_of_each_sign_per_cm3": {"300 K": 1.9e+20, "600 K": 2.4e+20, "900 K": 3.1e+20}, "fermi_level_above_the_conduction_band_bottom_eV": {"300 K": [0.04, 0.05, 0.06, 0.23], "600 K": [0.04, 0.04, 0.06, 0.23], "900 K": [0.04, 0.04, 0.06, 0.23]}, "conductivity_mass_in_electron_masses": {"300 K": [0.41, 0.41, 0.41, 0.46], "600 K": [0.42, 0.42, 0.43, 0.47], "900 K": [0.45, 0.45, 0.45, 0.49]}, "seebeck_mass_in_electron_masses": {"300 K": [1.6, 1.6, 1.5, 0.96], "600 K": [1.3, 1.3, 1.3, 0.96], "900 K": [1.2, 1.2, 1.1, 0.94]}, "highest_power_factor_over_relaxation_time_1e10_W_per_m_K2_s": {"300 K": 8.7, "600 K": 21, "900 K": 32}, "doping_at_that_power_factor_per_cm3": {"300 K": 1e+20, "600 K": 4e+20, "900 K": 6e+20}, "seebeck_coefficient_at_that_power_factor_microvolt_per_K": {"300 K": -58, "600 K": -74, "900 K": -83}, "overlap_of_these_bands_eV": 0.26}, "structure": {"cell": {"a": 4.158, "c": 11.46}, "sites": [["Y", "2c", 0, 0, 0.1756], ["Ga", "2d", "1/3", "2/3", 0.0286], ["I", "2d", "1/3", "2/3", 0.6499]], "relaxed_in": "r²SCAN+rVV10", "starting_structure": "a calculated one from the Materials Project"}, "ground_state": {"method": "r²SCAN+rVV10", "program": "dft", "energy_above_hull_meV_per_atom": 0, "magnetic_order": "none"}, "notes_on_the_results": {"notes": ["The bands are r²SCAN's, corrected by a fit to HSE06's own levels at 39 k-points. Near the edges the fit misses a point that is left out of it by about 7 meV, on average.", "The bands have an overlap of 0.26 eV, against an overlap of 0.34 eV in r²SCAN with spin–orbit coupling. A narrow gap or an overlap can change much with the method, and these results with it.", "Within 0.3 eV of their bottom, the conduction bands have minima at L (3 valleys). Valleys with a barrier of under 15 meV between them count as one. Where two bands cross, the interpolation can make the crossing look like a valley.", "The sums count the calculated bands' states within 1.2 eV of the band edges, with BoltzTraP2's limit on the Fermi function's argument (fd._FD_XMAX) set to 60. For the second set, our script finds the mean squared velocity at each energy in bins of 0.005 meV, on up to eight randomly shifted k-meshes.", "BoltzTraP2 interpolated the bands from 596 k-points that symmetry leaves distinct, and misses further points near the edges by about 1 meV. The crystal's lattice planes lie up to 11.5 Å apart, so each k-point near a band edge was put on a line of 12 across the zone, at right angles to those planes. As a check, the sums were repeated with lines of half as many, and with a Fourier series that is smoother from one line to the next, and on a coarser mesh of the interpolated bands, each time with other random shifts. That changes the given tables of Seebeck coefficients and conductivities by 1% or less, with a coefficient's size taken as at least 86 μV/K and at most 500. The values along an axis are null wherever it conducts under 2% as well as the best, since the fit's errors of a few meV can exceed the bands' own dispersion along it.", "If the real crystal has a gap, even HSE06 may leave it too narrow or closed, since the structure was relaxed without one, which can move the bonds that set it.", "The undoped crystal's own electrons and holes change the coefficient by 10 μV/K or more up to 10²⁰ per cm³ at 300 K, up to 10²⁰ at 600 K and up to 10²¹ at 900 K, and the second set's often at heavier doping and lower temperature too. Those values hang on the overlap, and on giving electrons and holes the same relaxation time.", "The undoped values hang on the overlap, and the coefficient above all on the assumption that electrons and holes have the same relaxation time.", "The values without an axis are for grains of all orientations side by side. It can conduct under 5% as well along c as it does at best, so the coefficient there is of little use, and a few carriers of the other sign can set it.", "The highest power factor is sought among the dopings of 10¹⁷ to 10²¹ per cm³ that give the coefficient the carriers' own sign, and leave the Fermi level within 0.5 eV of the overlap. At 300, 600 and 900 K its coefficient is under 100 μV/K in size, so the carriers' own conduction of heat would leave a poor thermoelectric."]}, "run_times": {"this_property": ["r²SCAN single point, 2 runs (6 atoms): 6 s (72 k-points) and 14 s (576 k-points) on 4 vCPUs (AMD EPYC).", "r²SCAN single point with band energies, 2 runs (6 atoms, 400 k-points): 11 s (bands at 27 k-points) and 18 s (bands at 166 k-points) on 4 vCPUs (AMD EPYC).", "r²SCAN single point with band energies (6 atoms, 400 k-points, bands at 505 k-points): 10 s on 16 vCPUs (AMD EPYC).", "r²SCAN+SOC single point with band energies, 6 runs (6 atoms, 400 k-points): from 9 s (bands at 7 k-points) to 30 s (bands at 128 k-points) on 16 vCPUs (AMD EPYC), summing to 1.8 min.", "Gaussian-process model of a hybrid's correction to the bands, 3 runs: 1 s each on 4 vCPUs (AMD EPYC), summing to 3 s.", "HSE06+SOC single point with band energies, 2 runs (6 atoms, 36 k-points, light settings): 79 s (bands at 14 k-points) and 99 s (bands at 18 k-points) on 16 vCPUs (AMD EPYC).", "r²SCAN+SOC single point with band energies, 2 runs (6 atoms, 400 k-points, bands at 111 k-points): 92 to 97 s each on 16 vCPUs (Intel Xeon).", "BoltzTraP2, band interpolation and Boltzmann transport, 4 runs (6 atoms, 5 bands): from 7 s (530 irreducible k-points) to 15 s (596 irreducible k-points) on 4 vCPUs (AMD EPYC), summing to 36 s.", "BoltzTraP2, band interpolation and search for valleys (6 atoms, 5 bands, 380 irreducible k-points): 3 s on 4 vCPUs (AMD EPYC).", "Together these used 2.3 vCPU-hours."]}}